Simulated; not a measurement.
{"formula": "Y4Rh7Si6", "space_group": "Im-3m", "property": "optical response and colour of a metal", "method": {"name": "r²SCAN", "program": "dft", "known_error": "In our tests on 21 metals, its reflectance near 633 nm missed the measured one by 4 percentage points in the median, but by 19 to 28 in copper, TiN and AuAl₂, and in an earlier test by 38 in VN."}, "notes": ["The spectrum is that of independent particles, without local fields or spin–orbit coupling. The free electrons' damping isn't calculated, but taken as 0.1 eV. The transitions between bands are smeared by 0.1 eV, and their lifetimes, which would smooth peaks and dips, are left out.", "A reflectance is a flat surface's at normal incidence, and the colour is that of its mirror reflection in daylight. They and ε are means over polarisations. The film is free-standing and has that mean ε, and the sunlight is AM1.5G. The sphere is far smaller than the wavelength, and a value for a range is a mean over photon energy. The dip is the lowest clear local minimum from 390 to 750 nm, and its place is only rough.", "The lowest plasmon is taken as the first energy at which ε₁ rises through zero with an ε₂ under 2, or under 5 if that zero is sharp. The strongest peak of energy loss can lie far higher. Over 8 eV ε₁ often grazes zero, so the plasmon can be many eV wide, and another zero could have counted. Its energy hasn't been tested against measurement."], "values": {"unscreened_plasma_energy_of_free_electrons_eV": 2.64, "lowest_plasmon_eV": 17.43, "interband_onset_eV": null, "reflectance_percent": {"450 nm": 46, "550 nm": 51, "633 nm": 55, "650 nm": 55}, "permittivity_at_633_nm": {"ε1": 7.5, "ε2": 27}, "dip_in_reflectance": {"wavelength_nm": 430, "reflectance_percent": 43}, "interband_ε2": {"0.5 eV": 43, "0.75 eV": 29, "1 eV": 20, "1.25 eV": 16, "1.5 eV": 17, "2 eV": 26, "3 eV": 15, "5 eV": 8.9}, "colour_CIELAB": {"L*": 77, "a*": 0, "b*": 5, "C*": 6}, "sunlight_absorbed_by_an_opaque_piece_percent": 50, "daylight_through_a_10_nm_film_percent": 21, "absorption_of_a_small_sphere_in_water_um2_per_um3": {"400 to 700 nm": 13, "700 to 1350 nm": 4.9}, "mean_interband_ε2_from_800_to_2500_nm": 22}, "structure": {"cell": {"a": 8.261}, "sites": [["Y", "8c", 0.25, 0.25, 0.25], ["Rh", "2a", 0, 0, 0], ["Rh", "12d", 0.25, 0, 0.5], ["Si", "12e", 0.3332, 0, 0]], "relaxed_in": "r²SCAN", "starting_structure": "a calculated one from the Alexandria database"}, "ground_state": {"method": "r²SCAN", "program": "dft", "energy_above_hull_meV_per_atom": 68, "magnetic_order": "none"}, "notes_on_the_results": {"notes": ["The mean ε₁ first rises through zero at 0.81 eV, but with an ε₂ of 27 that is too damped to count as a plasmon. The lowest zero that is sharp, or has little loss, is the plasmon at 17.43 eV.", "Up to 8 eV, the mean ε₂ of the transitions between bands has a local peak of 28 at 1.9 eV. It is already over 1 at 0.3 eV, the lowest energy that is looked at, so no onset is given. A clear window, in which it stays under 1 just above the plasmon, is looked for only where the plasmon lies under 5 eV.", "The absorption of a small sphere of it in water has no strong, clear peak between 0.5 and 5 eV, but rises to 48 μm² per μm³ by 5 eV. The sphere's plasmon needs ε₁ near −3.5 and a small ε₂."]}, "run_times": {"this_property": ["r²SCAN single point with independent-particle optics (17 atoms, 6×6×6 k-mesh, 234 bands, k·p interpolation between the k-points): 2.5 min on 4 vCPUs (Intel Xeon)."]}}